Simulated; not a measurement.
{"formula": "Ni2Mo3O8", "space_group": "P6_3mc", "property": "surface energy and band edges", "of": {"face": "(1 1 -2 0)", "termination": "half a plane of O, with Mo at 0.14 Å beneath it as cut"}, "method": {"name": "r²SCAN+U (U = 2.4 eV on Ni and 2.7 eV on Mo) on a slab", "program": "dft"}, "notes": ["Those differ slightly, which adds to the error of any difference between the runs, and can by itself fail a check.", "The cut leaves half of one plane on each side, and a face that ends in a whole plane can have very different values.", "The cut breaks 12.1 Mo–O (2.08 to 2.13 Å) and 8.1 Ni–O (1.96 to 2.03 Å) bonds per nm², for the two new faces together.", "In the slab, the orbitals that have a U started from the crystal's own filling. The free atoms were slightly shaken. The outer ions' other fillings weren't searched, and one may lie lower.", "The slab is bare and stoichiometric. A learned potential (PET-OMat) chose its cut and starting positions, from which r²SCAN+U relaxed it.", "The remaining notes are on the crystal's structure and ground state.", "A U works against bonds between atoms of Mo or W, and favours moments in their place. There are such bonds in this crystal, whose energy above the hull may therefore be much too high, unless the competing phases have them too.", "In our tests on oxides of divalent Mn or Ni, the gap in r²SCAN with a U was mostly too narrow, by up to 1.8 eV.", "r²SCAN+U can choose the wrong magnetic order, or give one to a crystal that really has none."], "caution": "Some of these results are doubtful; see the notes after them.", "structure": {"cell": {"a": 5.745, "c": 9.937}, "sites": [["Ni", "2b", "1/3", "2/3", 0], ["Ni", "2b", "1/3", "2/3", 0.438], ["Mo", "6c", 0.1455, 0.8545, 0.7007], ["O", "2a", 0, 0, 0.0584], ["O", "2b", "1/3", "2/3", 0.8027], ["O", "6c", 0.1691, 0.8309, 0.3165], ["O", "6c", 0.4886, 0.5114, 0.5843]], "relaxed_in": "r²SCAN+U (U = 2.4 eV on Ni and 2.7 eV on Mo)", "starting_structure": "a calculated one from the Materials Cloud three-dimensional crystals database, as copied in the data set Massive Atomic Diversity", "slab": {"atoms": 104, "thickness_A": 11.5, "surface_cell": {"a": 9.94, "b": 9.95, "gamma": 90.0}}}, "values": {"surface_energy_J_per_m2": null, "ionisation_energy_eV": null, "electron_affinity_eV": null}, "ground_state": {"method": "r²SCAN+U", "program": "dft", "energy_above_hull_meV_per_atom": 127, "magnetic_order": "ferromagnetic", "kind_of_order_is_decided_in_this_method": false}, "notes_on_the_results": {"notes": ["The slab, or the cell that it's set against, may not have kept the crystal's state of spins and orbitals. So its figures are unreliable, and none is given as a value.", "The remaining notes are on the crystal's structure and ground state.", "The magnetic order is undecided, since the lowest states are too close to rank with confidence."], "on_the_method": {"known_error": "None applies, since it gives no value."}}, "run_times": {"this_property": ["The learned potential PET-OMat, first guess at the structure, which DFT may not use (26 atoms): 16 s on 4 vCPUs (AMD EPYC).", "The learned potential PET-OMat, screening and relaxations of candidate slabs, 9 runs: from 9 s (at most 96 atoms) to 9.6 min (at most 200 atoms, 10 faces) on 16 vCPUs, summing to 25 min.", "r²SCAN+U single point, with its SCF unconverged (78 atoms, 16 k-points, spin-polarised, cell with vacuum): 31 min on 16 vCPUs (AMD EPYC).", "r²SCAN+U single point, with its SCF unconverged, 2 runs (spin-polarised, cell with vacuum): 91 min (156 atoms, 8 k-points) and 7.0 h (78 atoms, 16 k-points) on 32 vCPUs.", "r²SCAN+U single point, 2 runs (spin-polarised, cell with vacuum): 65 min (78 atoms, 16 k-points) and 13 h (156 atoms, 8 k-points) on 32 vCPUs (Intel Xeon).", "r²SCAN+U single point, 3 runs (26 atoms, spin-polarised): from 31 s (48 k-points) to 1.7 min (56 k-points) on 4 vCPUs (AMD EPYC), summing to 3.4 min.", "r²SCAN+U single point, 2 runs (spin-polarised, cell with vacuum): 2.2 min (78 atoms, 12 k-points) and 16 min (156 atoms, 8 k-points) on 16 vCPUs (AMD EPYC).", "r²SCAN+U single point, 4 runs (spin-polarised): from 26 s (26 atoms, 72 k-points) to 22 min (78 atoms, 100 k-points, cell with vacuum) on 16 vCPUs (AMD EPYC), summing to 29 min.", "r²SCAN+U single point (182 atoms, 8 k-points, spin-polarised, cell with vacuum): 20 min on 32 vCPUs (AMD EPYC).", "r²SCAN+U single point (26 atoms, 81 k-points, spin-polarised): 37 s on 4 vCPUs (AMD EPYC).", "r²SCAN+U relaxation in a fixed cell, with its SCF unconverged (78 atoms, 6 k-points, spin-polarised, cell with vacuum): 20 min on 16 vCPUs (AMD EPYC).", "r²SCAN+U relaxation in a fixed cell (78 atoms, 6 k-points, spin-polarised, cell with vacuum, 18 steps): 4.1 h on 32 vCPUs (AMD EPYC).", "r²SCAN+U relaxation in a fixed cell (26 atoms, 60 k-points, spin-polarised, 6 steps): 2.4 min on 16 vCPUs (AMD EPYC).", "r²SCAN+U single point, out of memory (182 atoms, 30 k-points, spin-polarised, cell with vacuum): 1.8 min on 32 vCPUs (Intel Xeon).", "r²SCAN+U relaxation in a fixed cell, 2 runs (spin-polarised): 76 s (26 atoms, 81 k-points, 5 steps) and 34 min (104 atoms, 4 k-points, cell with vacuum, 41 steps) on 16 vCPUs (AMD EPYC).", "r²SCAN+U single point with band energies (26 atoms, 48 k-points, bands at 1 k-point, spin-polarised): 33 s on 4 vCPUs (AMD EPYC).", "HSE06 single point with band energies (26 atoms, 48 k-points, bands at 1 k-point, spin-polarised): 2.5 min on 16 vCPUs (AMD EPYC).", "Together these used 923 vCPU-hours.", "These runs were for 6 cuts of its faces together."]}}